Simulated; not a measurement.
{"formula": "(H3O)LiSO4", "space_group": "Pna2_1", "property": "band gap under pressure", "method": {"name": "r²SCAN, from cells of slightly less and more volume with the shape and atoms relaxed, at 0 K", "program": "dft", "known_error": "In our tests of r²SCAN on nine mostly stiff crystals without moments, the gap's dE/d ln V was on average 1.0 eV from the measured one and its dE/dP 7 meV per GPa, though a soft crystal's error per GPa can be many times that."}, "notes": ["The remaining notes are on the crystal's structure and ground state.", "The gap in r²SCAN is typically 20 to 30% too narrow, by our tests."], "structure": {"cell": {"a": 8.425, "b": 8.345, "c": 5.622}, "sites": [["Li", "4a", 0.1989, 0.0825, 0], ["H", "4a", 0.01, 0.1793, 0.4846], ["H", "4a", 0.0926, 0.6471, 0.923], ["H", "4a", 0.1003, 0.3388, 0.3594], ["S", "4a", 0.1891, 0.9361, 0.5024], ["O", "4a", 0.0133, 0.2995, 0.4678], ["O", "4a", 0.0221, 0.9887, 0.5301], ["O", "4a", 0.1984, 0.7753, 0.4032], ["O", "4a", 0.2319, 0.554, 0.8396], ["O", "4a", 0.2322, 0.4427, 0.2392]], "relaxed_in": "r²SCAN", "starting_structure": "a calculated one from the Materials Cloud three-dimensional crystals database, as copied in the data set Massive Atomic Diversity"}, "values": {"gap_slope_with_pressure_meV_per_GPa": 76.8, "gap_slope_with_log_volume_eV": -2.6, "least_direct_gap_slope_with_log_volume_eV": -2.6, "hydrostatic_bulk_modulus_GPa": 33.9}, "ground_state": {"method": "r²SCAN", "program": "dft", "energy_above_hull_meV_per_atom": 10, "band_gap_eV": 6.46, "magnetic_order": "none"}, "notes_on_the_results": {"notes": ["With 2% less and more volume (steps of 0.02 in ln V), and the shape and atoms relaxed, the pressure changes by +0.72 and −0.64 GPa, which is a bulk modulus of 33.9 GPa. Each 1% of volume changes a by 0.28%, b by 0.15% and c by 0.57%.", "The r²SCAN gap changes by +52 meV when squeezed and by −52 meV when stretched, so dE/d ln V is −2.60 eV and dE/dP is 76.8 meV per GPa.", "The gap stays direct, so the least direct gap has nearly the same slope."]}, "run_times": {"this_property": ["r²SCAN relaxation in a fixed cell, 6 runs (40 atoms, 120 k-points): from 27 s (2 steps) to 59 s (6 steps) on 16 vCPUs (AMD EPYC), summing to 4.3 min.", "r²SCAN single point with band energies, 3 runs (40 atoms, 24 k-points, bands at 46 k-points): 19 to 22 s each on 16 vCPUs (AMD EPYC), summing to 62 s.", "Together these used 85 vCPU-minutes."]}}